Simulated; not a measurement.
{"formula": "ZrCoRhGa", "space_group": "F-43m", "property": "plasma frequency and Fermi velocity", "method": {"name": "r²SCAN", "program": "The DFT code and BoltzTraP2 26.3.1", "known_error": "In our tests on 28 metals, its plasma frequencies missed the measured ones by 13% in the median and were mostly too high, most of all in the magnets Fe and FeSn, at 1.7 and 2.6 times the measured."}, "notes": ["BoltzTraP2 interpolated the bands from 168 irreducible k-points. The sums over the Fermi surface are at 300 K, without spin–orbit coupling, averaged over magnetic domains. The plasma frequency is Drude's, unscreened. All electrons are taken to have one mean free path λ, which isn't calculated. Correlations that make electrons heavier are left out.", "These are the figures of the magnetic order that is given, and can change much with that order.", "The remaining notes are on the crystal's structure and ground state.", "r²SCAN puts the magnetic metals Cr, Fe and Co too low in energy beside many of their compounds, so one that has been made can seem unstable, most of all where that element is among its competing phases.", "r²SCAN can give a metal moments that are too large, or that the real one lacks, and can choose the wrong order."], "values": {"plasma_frequency_eV": 3.16, "rms_fermi_velocity_1e5_m_per_s": 4.34, "resistivity_times_mean_free_path_1e-16_ohm_m2": 22.4}, "structure": {"cell": {"a": 6.198}, "sites": [["Zr", "4a", 0, 0, 0], ["Co", "4c", 0.25, 0.25, 0.25], ["Rh", "4d", 0.75, 0.75, 0.75], ["Ga", "4b", 0.5, 0.5, 0.5]], "relaxed_in": "r²SCAN", "starting_structure": "a calculated one from the Open Quantum Materials Database"}, "ground_state": {"method": "r²SCAN", "program": "dft", "energy_above_hull_meV_per_atom": 10, "magnetic_order": "antiferromagnetic"}, "notes_on_the_results": {"notes": ["On their own k-mesh, these sums have 0.30 states per eV and atom at the Fermi level."]}, "run_times": {"this_property": ["r²SCAN single point with band energies, 3 runs (8 atoms, 720 k-points, spin-polarised): from 16 s (bands at 75 k-points) to 40 s (bands at 320 k-points) on 16 vCPUs (AMD EPYC), summing to 80 s.", "BoltzTraP2, band interpolation and Boltzmann transport, 2 runs (8 atoms): 6 s (10 bands, 75 irreducible k-points) and 6 s (8 bands, 168 irreducible k-points) on 4 vCPUs (AMD EPYC).", "Together these used 22 vCPU-minutes."]}}